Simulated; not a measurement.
{"formula": "CaMgAu4Sn2", "space_group": "R-3m", "property": "electric field gradients and quadrupole couplings", "method": {"name": "r²SCAN", "program": "dft", "known_error": "These runs use's own PAW data, which differ from the ground state's."}, "notes": ["The gradients are for atoms at rest. Vzz is the tensor's principal value of largest size. A coupling is the size of eQVzz/h, for the isotope's tabulated quadrupole moment Q (Stone, IAEA, INDC(NDS)-0833, 2021). A site's number counts its element's sites in the structure's order.", "Spin–orbit coupling is left out, which can move the gradients at and beside Au and Sn. In our tests it moved some heavy elements' by next to nothing, and Bi's in Bi₂Se₃ by over half."], "caution": "Some of these results are doubtful; see the notes after them.", "values": {"sites": {"Ca": {"Vzz_1e21_V_per_m2": 0.79, "asymmetry": 0.0, "isotope": "43Ca", "quadrupole_coupling_size_MHz": 0.775, "highest_NQR_line_MHz": 0.166}, "Mg": {"Vzz_1e21_V_per_m2": 0.69, "asymmetry": 0.0, "isotope": "25Mg", "quadrupole_coupling_size_MHz": 3.3, "highest_NQR_line_MHz": 0.99}, "Au1": {"Vzz_1e21_V_per_m2": 0.95, "asymmetry": 0.0, "Vzz_axis": "along c (towards a neighbouring Sn)", "isotope": "197Au", "quadrupole_coupling_size_MHz": 12.5, "highest_NQR_line_MHz": 6.27}, "Au2": {"Vzz_1e21_V_per_m2": 22.8, "asymmetry": 0.0, "Vzz_axis": "along c (towards a neighbouring Mg)", "isotope": "197Au", "quadrupole_coupling_size_MHz": 302, "highest_NQR_line_MHz": 151}, "Sn": {"Vzz_1e21_V_per_m2": 7.71, "asymmetry": 0.0}}}, "structure": {"cell": {"a": 4.747, "c": 25.871}, "sites": [["Ca", "3a", 0, 0, 0], ["Mg", "3b", 0, 0, 0.5], ["Au", "6c", 0, 0, 0.1424], ["Au", "6c", 0, 0, 0.3928], ["Sn", "6c", 0, 0, 0.2527]], "relaxed_in": "r²SCAN", "starting_structure": "a calculated one from the Alexandria database"}, "ground_state": {"method": "r²SCAN", "program": "dft", "energy_above_hull_meV_per_atom": 57, "magnetic_order": "none"}, "notes_on_the_results": {"notes": ["By Löwdin's projections in the DFT code, Au1's d orbitals hold 9.76 electrons, and dxy + dx²−y² − (dxz + dyz)/2 − dz² is +0.03, with z along the axis of Vzz; Au2's d orbitals hold 9.70 electrons, and dxy + dx²−y² − (dxz + dyz)/2 − dz² is −0.05, with z along the axis of Vzz. These counts move charge from anions to cations, so they compare only between sites with like neighbours, and to about 0.03 electron. A positive imbalance makes Vzz more positive, but uneven p orbitals, which aren't counted, often outweigh it.", "The gradient at Au1 and Au2 is less sure than the known error says. Those of linear gold(I) were 11 to 38% too small, and those of square-planar gold(III) up to 1.9 mm/s off, most of all where the measured one is near zero.", "At Ca, Mg and Sn, a coarser mesh of k-points may change the gradient by up to a quarter, or by 0.04 × 10²¹ V/m² where it is small."]}, "run_times": {"this_property": ["r²SCAN single point with electric field gradients (8 atoms, 2,916 k-points): 2.3 min on 4 vCPUs (Intel Xeon).", "r²SCAN single point with electric field gradients on a coarser k-mesh as a check (8 atoms, 1,323 k-points): 17 s on 4 vCPUs (AMD EPYC).", "r²SCAN single point (8 atoms, 578 k-points): 27 s on 4 vCPUs (AMD EPYC).", "Together these used 12 vCPU-minutes."]}}